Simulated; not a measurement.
{"formula": "LaRh2SbAs", "space_group": "P4/nmm", "property": "orbital make-up of the electronic states", "method": {"name": "r²SCAN, with Löwdin's projections of the states", "program": "our DFT code", "known_error": "In our tests on 61 crystals, our DFT code and VASP agreed within 0.05 eV on a centre and 1 point on a share nine times in ten, but another choice of orbitals often changes a share by 10 to 60% of itself, and typically moves a centre by 0.1 eV, or by 0.3 for an early metal's d and 0.7 for a metal's p."}, "notes": ["Our DFT code projects the states on free atoms' orbitals, made orthogonal by Löwdin's method, and our own script averages over energy, so counts and shares are approximate.", "A shell's centre is the mean energy of the middle 80% of its filled states, over all its element's atoms, and its marks are the means around their 10% and 90% points. Its count includes its share of the bonds, so a formally empty shell has one too.", "Energies are from the Fermi level, and states are counted down to −12 eV, or −17 for La 5d, Sb 5s, Sb 5p, As 4s and As 4p. A shell may have gaps between its marks, so its centre is a mean and needn't be a level. Weight in a distant band can pull a mark far out, and the centre too.", "Densities of states are of both spins, and are converged to about 5%, except beside narrow peaks and in dips. Those at the Fermi level are averaged over about 0.1 eV, so beside a steep edge they take in its tail.", "The rest of the states lies in shells that aren't named, such as most elements' outer s, or in no orbital, as between the atoms. Most metals' empty p shells aren't projected on, so their neighbours' counts and shares take in part of that weight.", "The d shell of La is wide enough to take in part of the neighbours' states, so its weight in the filled states and at the Fermi level can be too high.", "The f shell of La is empty in the free atom, so its count is mixed in from other states, and its weight in the filled states and at the Fermi level depends much on the projection.", "These states are calculated without spin–orbit coupling, which would split Sb 5p.", "The remaining notes are on the crystal's structure and ground state.", "The magnetic orders were compared without spin–orbit coupling, which is strong on Rh, and can change which is lowest."], "caution": "The crystal's structure or ground state is in some doubt; see the notes after the results.", "structure": {"origin_choice": 2, "cell": {"a": 4.473, "c": 10.131}, "sites": [["La", "2c", 0.25, 0.25, 0.2679], ["Rh", "2a", 0.75, 0.25, 0], ["Rh", "2c", 0.25, 0.25, 0.6019], ["Sb", "2c", 0.25, 0.25, 0.8613], ["As", "2b", 0.75, 0.25, 0.5]], "relaxed_in": "r²SCAN", "starting_structure": "a calculated one from the Open Quantum Materials Database"}, "values": {"filled_shells": {"La 5d": {"electrons_per_atom": 2.2, "centre_eV": -2.63, "lower_mark_eV": null, "upper_mark_eV": -0.4}, "La 4f": {"electrons_per_atom": 0.2, "centre_eV": -1.91, "lower_mark_eV": -5.2, "upper_mark_eV": -0.3}, "Rh 4d": {"electrons_per_atom": 8.4, "centre_eV": -2.77, "lower_mark_eV": -4.9, "upper_mark_eV": -1.2}, "Sb 5s": {"electrons_per_atom": 1.5, "centre_eV": -10.21, "lower_mark_eV": -10.7, "upper_mark_eV": -6.9}, "Sb 5p": {"electrons_per_atom": 3.3, "centre_eV": -3.79, "lower_mark_eV": -5.2, "upper_mark_eV": -1.0}, "As 4s": {"electrons_per_atom": 1.5, "centre_eV": -11.81, "lower_mark_eV": -12.8, "upper_mark_eV": -7.2}, "As 4p": {"electrons_per_atom": 3.4, "centre_eV": -4.04, "lower_mark_eV": -6.2, "upper_mark_eV": -1.0}}, "states_at_the_fermi_level_per_eV_per_atom": 0.52, "mean_states_per_eV_per_atom_in_ranges_from_the_fermi_level": {"−1.5 to 0 eV": 0.64, "−0.3 to 0 eV": 0.54, "0 to 0.3 eV": 0.53, "0 to 1.5 eV": 0.43}, "shares_at_the_fermi_level_percent": {"Rh 4d": 44, "La 5d": 22, "Sb 5p": 15, "As 4p": 8, "La 4f": 3, "As 4s": 2, "Sb 5s": 1, "the rest": 6}, "states_at_the_fermi_level_per_eV_per_atom_of_its_element": {"La 5d": 0.57, "La 4f": 0.092, "Rh 4d": 0.57, "Sb 5s": 0.016, "Sb 5p": 0.39, "As 4s": 0.061, "As 4p": 0.2}}, "ground_state": {"method": "r²SCAN", "program": "our DFT code", "energy_above_hull_meV_per_atom": 0, "magnetic_order": "antiferromagnetic", "kind_of_order_is_decided_in_this_method": false}, "notes_on_the_results": {"notes": ["Part of La 5d lies far down, among the s bands, which pull its lower mark down to −8.3 eV, so that isn't given as a value.", "Within 1.5 eV of the Fermi level the density of states, per eV and atom and averaged over about 0.1 eV, is highest (0.99) at −1.45 eV. Within 1.5 eV of the Fermi level it is lowest (0.32) at +0.90 eV.", "The remaining notes are on the crystal's structure and ground state.", "The magnetic order is undecided, since the lowest states are too close to rank with confidence. DFT often gives a metal weak moments that the real one lacks, so this one's may not be real."]}, "run_times": {"this_property": ["Our DFT code, r²SCAN single point with density of states (20 atoms, 192 k-points, 900-point k-mesh for the density of states, spin-polarised): 1.7 min on 16 vCPUs (AMD EPYC)."]}}